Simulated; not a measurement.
{"formula": "CrSi", "space_group": "P2_13", "property": "relaxed structure and ground state", "method": {"name": "AM05", "program": "VASP 6.6.1", "in_general": "The crystal is relaxed with density functional theory in VASP, a plane-wave PAW code, using AM05, a GGA functional, with spin. DFT starts from a learned potential's guess (PET-MAD or PET-OMat) where that lies near the starting structure, and from the starting structure too where the guess goes far. A few collinear magnetic orders are tried wherever a moment survives, and the relaxation keeps the starting symmetry unless such an order lowers it. All this is at 0 K, for perfectly ordered crystals, without zero-point energy, spin–orbit coupling, a Hubbard U or long-range dispersion forces. VASP gives the energies, forces and stresses, and our own optimiser moves the atoms and the cell, with the stress corrected for the finite cutoff."}, "values": {"volume_Å3_per_atom": 11.71, "density_g_per_cm3": 5.68, "formation_energy_eV_per_atom": -0.412, "band_gap_eV": 0.0, "magnetic_order": "none"}, "structure": {"cell": {"a": 4.541}, "sites": [["Cr", "4a", 0.1117, 0.1117, 0.1117], ["Si", "4a", 0.402, 0.402, 0.402]], "relaxed_in": "AM05", "starting_structure": "a measured one from the Crystallography Open Database", "before_relaxation": {"space_group": "P2_13", "cell": {"a": 4.62}, "sites": [["Cr", "4a", 0.114, 0.114, 0.114], ["Si", "4a", 0.404, 0.404, 0.404]]}}, "measured": ["Measured at an unlisted temperature: a = 4.620 Å (Arkiv foer Kemi, Mineralogi och Geologi, A 11, 1, 1934; COD 1010034). Cells that old were often given in kX units, and so may be 0.2% too short. The relaxed volume is 5.0% smaller. In the measured cell, the relaxed fractional coordinates put every atom within 0.02 Å of its measured place."], "notes_on_the_results": {"notes": ["Relaxed CrSi: space group P2_13, 8 atoms in the primitive cell, 11.71 Å³ per atom, 5.68 g/cm³", "Neighbours: Cr has 7 Si (1 at 2.28, 3 at 2.41 and 3 at 2.52 Å) and 6 Cr at 2.79 Å. Si has 7 Cr (1 at 2.28, 3 at 2.41 and 3 at 2.52 Å). The shortest Si–Si distance is 2.80 Å.", "Formation energy: −0.412 eV per atom, from bcc Cr (space group Im-3m) and Si (space group Fd-3m).", "Magnetism: no moments. No lower state came from starting with parallel or opposed spins.", "Band gap (AM05): none, so it is a metal. The density of states at the Fermi level, averaged over about 0.1 eV, is 1.07 per eV per atom."]}, "run_times": {"this_calculation": ["VASP, AM05 single point, 9 runs (8 atoms): from 10 s (250 k-points, light settings) to 76 s (250 k-points, spin-polarised, light settings) on 16 vCPUs (AMD EPYC), summing to 6.0 min.", "VASP, AM05 single point, 9 runs (16 atoms, spin-polarised, light settings): from 91 s (5×5×5 k-mesh) to 8.0 min (128 k-points) on 32 vCPUs, summing to 27 min.", "The learned potential PET-OMat, finite-difference Hessian to precondition DFT's relaxation, 6 runs: from 8 s (8 atoms) to 13 s (16 atoms) on 4 vCPUs (Intel Xeon), summing to 60 s.", "VASP, AM05 relaxation, 3 runs (8 atoms, 250 k-points): from 45 s (3 steps) to 3.0 min (spin-polarised, 5 steps) on 16 vCPUs, summing to 6.0 min.", "VASP, AM05 relaxation, 3 runs (16 atoms, 120 k-points): from 4.3 min (3 steps) to 19 min (spin-polarised, 7 steps) on 32 vCPUs (AMD EPYC), summing to 37 min.", "VASP, AM05 single point with band energies (8 atoms, 432 k-points, bands at 69 k-points): 45 s on 16 vCPUs (AMD EPYC).", "Together these used 37 vCPU-hours."]}}